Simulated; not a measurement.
{"film": "amorphous Ga₂O₃", "guest": "Ti", "method": "Plane-wave PAW DFT in our DFT code, at Γ, in fixed periodic cells with one added atom of the guest. Many starts were proposed by a learned potential, and r²SCAN found every structure here, with a cutoff of 330 eV, coarse grids and a held total spin. Energies are single points at those structures, with a free spin and the program's search for lower electronic states, in r²SCAN, r²SCAN+rVV10 and PBEsol at 570 eV, and in HSE06 and DD-PBE0 at 510 eV. (The cutoffs are smooth, and the program's warnings quote their upper ends, 10% higher.) Another method may prefer another site, spin or path than r²SCAN's. DD-PBE0 is PBE0 with 1/ε∞ of exact exchange, here 0.29. A full shell with a wide gap was tested for a magnetic state only in r²SCAN. There is no spin–orbit coupling, and no thermal or zero-point term. A cell's highest filled and lowest empty Kohn–Sham levels are given where they lie at the guest, shifted for its images, which can put them outside the gap.", "cells": "The film is modelled by 6 periodic cells, with no surface, which were chosen from 8 for a low energy and a wide gap. First the learned potential PET-MAD-S 1.6 quenched them from the melt at a median rate of about 50 K/ps, with springs to keep hot anions from pairing. r²SCAN, in an earlier build of our DFT code, then aged each by keeping whichever of over 100 local disturbances lowered it, and r²SCAN+rVV10 relaxed it to zero stress. This record uses 2 of them.", "check_against_measurements": "We found no measured energy of solution or charge level to check these against. Ten ions' bonds in silica, two silicate glasses and As₂Se₃ were a mean of 3.7% from those in X-ray absorption, and mostly too long, which missed our mark of 3%. The measured ions have compensating charges nearby, which these lack, and six are in a glass of another composition.", "known_errors": "Cells scatter by a median 0.14 eV, and in 10 trials another seed's first search moved the stablest energy by a mean of 0.15 eV (each about 6% of a typical one), and at worst by 0.65 eV. In cells four times as large, 9 energies at charge +1 moved by a mean of 0.02 eV (about 1%), 16 at +2 by 0.10 eV (2%), and 10 at higher charges by 0.25 eV (5%), and at worst by 0.53 eV. About a tenth of charged sites have a potential that is centred away from the guest, and can be further off. VASP's r²SCAN, at the same structures, differed from 21 energies of solution by a mean of 0.04 eV (1.5%). A search twice as hard found a site over 0.1 eV lower for 16 of 81 charges, and ended that much higher for 3. Real films have rarer and deeper sites, and other defects, than a few small cells do, and their density may differ.", "film_alone": {"atoms_in_a_cell": {"Ga": 42, "O": 63}, "density_g_per_cm3": 5.33, "r²SCAN_permittivity_at_Γ_as_a_median_of_three_cells": {"static": 11.27, "optical": 3.47}, "gap_at_Γ_eV": {"r²SCAN": 2.6, "r²SCAN+rVV10": 2.55, "PBEsol": 1.95, "HSE06": 3.78, "DD-PBE0": 4.93}}, "definitions": "An energy of solution is that of moving one atom from its own crystal (hcp Ti, relaxed in each semilocal method on a dense mesh), or from the vacuum, to the lowest site found in a cell. Any electrons go to or from the middle of that method's gap. A real contact sets another Fermi level, and each eV higher adds the charge × 1 eV, so a negative energy needn't mean that the metal dissolves. A charge is the whole cell's, and needn't be the guest's oxidation state. Its images are corrected by Kumagai and Oba's scheme. Charges from 0 to +4 were tried. A learned potential relaxed over 100 starts in a cell, in its voids and its bonds, and at each charge r²SCAN relaxed the lowest few and some others. In cell 1 r²SCAN also started from low sites found there for Mn. In cell 2 r²SCAN also started from low sites found there for Mn and Ru. The guest replaces no atom, so a slow reaction with the film could end lower. A charge has values only if r²SCAN leaves no loose electron, hole or spin in the film in at least half of the cells, though the film's own bonds may take up or give a pair of electrons. A level under 0 or over the gap lies in a band. Two of the film's atoms count as bonded up to 0.33 Å over their covalent radii's sum, unless both are Si, Ge, B or P and they share two or more N, O or C neighbours. A bond is listed as broken or made only if their distance also changes by over 0.5 Å, and a metal's contacts with metals, Si or Ge aren't listed.", "stablest_charge_at_mid-gap": {"r²SCAN": "+4", "r²SCAN+rVV10": "+4", "PBEsol": "+4", "HSE06": "+4", "DD-PBE0": "+4"}, "its_mean_energy_of_solution_eV": {"from_its_crystal": {"r²SCAN": -7.83, "r²SCAN+rVV10": -8.04, "PBEsol": -7.69}, "from_the_free_atom": {"r²SCAN": -12.47, "r²SCAN+rVV10": -12.91, "PBEsol": -13.52, "HSE06": -12.98, "DD-PBE0": -13.22}}, "references'_moments_μB": {"the_free_atom": {"r²SCAN": 4.0, "r²SCAN+rVV10": 4.0, "PBEsol": 4.0, "HSE06": 2.0, "DD-PBE0": 2.0}}, "methods_agree_on": {"the_sign_from_its_crystal": true, "the_sign_from_the_free_atom": true}, "by_charge": {"+4": {"mean_from_its_crystal_eV": {"r²SCAN": -7.83, "r²SCAN+rVV10": -8.04, "PBEsol": -7.69}, "mean_from_the_free_atom_eV": {"r²SCAN": -12.47, "r²SCAN+rVV10": -12.91, "PBEsol": -13.52, "HSE06": -12.98, "DD-PBE0": -13.22}, "r²SCAN_lowest_sites": {"cell 1": {"from_its_crystal_eV": -7.6, "charge_correction_in_that_eV": 1.45, "film's_bonds_changed": {"broken": {"Ga–O": 17}, "made": {"Ga–O": 13}}, "neighbours_Å": "O 1.79, O 1.80, O 1.91, O 1.92, O 2.14, O 2.74", "guest's_Bader_charge_e": 2.33, "cell's_moment_μB": 0, "atoms_within_3.6_Å_of_the_guest_xyz": "O -1.57 0.50 -0.69; O 0.21 -1.56 -0.88; O 1.23 -0.21 1.45; O 1.13 1.12 -1.06; O -1.25 0.16 1.73; O 0.25 2.44 1.23; Ga 0.45 1.01 2.73; Ga -2.81 0.74 0.73; Ga 1.99 -2.25 -1.25; Ga 1.45 2.96 -0.04; Ga 3.11 0.81 -1.29; Ga -1.37 -1.29 2.91; Ga 0.86 2.08 -2.69; Ga 2.78 -1.07 1.86; O -1.00 2.29 -2.48; Ga -0.70 -2.70 -2.23; Ga -2.55 1.40 -2.09"}, "cell 2": {"from_its_crystal_eV": -8.05, "charge_correction_in_that_eV": 1.75, "film's_bonds_changed": {"broken": {"Ga–O": 34}, "made": {"Ga–O": 29}}, "neighbours_Å": "O 1.76, O 1.79, O 1.83, O 1.88", "guest's_Bader_charge_e": 2.26, "cell's_moment_μB": 0, "atoms_within_3.6_Å_of_the_guest_xyz": "O 0.52 1.67 0.15; O 0.40 -0.65 -1.62; O -1.79 0.13 0.32; O 0.50 -1.07 1.46; Ga 0.45 2.33 1.81; O -1.86 0.77 -2.45; Ga -2.81 1.36 -0.93; Ga 0.59 -2.57 -1.92; O 1.96 -2.60 -0.33; Ga 0.25 -0.51 3.24; Ga -1.98 -2.09 1.67; Ga -0.60 -0.28 -3.30; Ga -2.60 0.95 1.92; O -0.81 -3.18 -0.88; Ga 1.03 -3.00 1.26; O -0.21 1.30 3.19; O -1.89 -0.63 2.88"}}}}, "charges_with_no_value": {"0": "In r²SCAN an electron lies in the film, away from the guest, in most or all of the cells.", "+1": "In r²SCAN an electron lies in the film, away from the guest, in most or all of the cells.", "+2": "In r²SCAN an electron lies in the film, away from the guest, in most or all of the cells.", "+3": "In r²SCAN an electron lies in the film, away from the guest, in most or all of the cells."}, "run_times": ["the guest's starting places, by geometry alone, 2 runs: 5 s each on 4 vCPUs (AMD EPYC 9755).", "relaxations with a learned potential, and not DFT, 20 runs (106 atoms): 7 to 24 s each on one shared H100.", "relaxations at each charge, in r²SCAN at the searches' cutoff, in our DFT code, 2 runs (106 atoms): 97 to 108 s each on one H100.", "relaxations at each charge, in r²SCAN at the searches' cutoff, in our DFT code, 8 runs (106 atoms): 41 to 876 s each on 4 vCPUs (AMD EPYC, AMD EPYC 9755).", "single points in r²SCAN, then r²SCAN+rVV10, then PBEsol, with the search for lower states, in our DFT code, 6 runs (105 to 106 atoms): 54 to 176 s each on 8 vCPUs (AMD EPYC, AMD EPYC 9755).", "single points in HSE06, then DD-PBE0, with the search for lower states, in our DFT code, 2 runs (105 atoms): 13 s each on one H200.", "relaxations of the film with the guest taken out, in r²SCAN at the searches' cutoff, in our DFT code, 4 runs (105 atoms): 290 to 584 s each on 4 vCPUs (AMD EPYC 9755).", "single points in r²SCAN, with the search for lower states, in our DFT code, 4 runs (105 atoms): 92 to 114 s each on 8 vCPUs (AMD EPYC 9755).", "single points in HSE06, then DD-PBE0, with the search for lower states, in our DFT code, 4 runs (106 atoms): 17 to 38 s each on one H100.", "the free atom in r²SCAN, in our DFT code (1 atoms): 245 s on 8 vCPUs (AMD EPYC).", "the free atom in r²SCAN+rVV10, in our DFT code (1 atoms): 95 s on 8 vCPUs (AMD EPYC).", "the free atom in PBEsol, in our DFT code (1 atoms): 60 s on 8 vCPUs (AMD EPYC).", "the free atom in HSE06, in our DFT code (1 atoms): 80 s on 8 vCPUs (AMD EPYC).", "the free atom in DD-PBE0, in our DFT code (1 atoms): 128 s on 8 vCPUs (AMD EPYC 9755).", "the guest's own crystal, relaxed in r²SCAN, in our DFT code (2 atoms): 14 s on 8 vCPUs (AMD EPYC).", "the guest's own crystal, relaxed in r²SCAN+rVV10, in our DFT code (2 atoms): 18 s on 8 vCPUs (AMD EPYC).", "the guest's own crystal, relaxed in PBEsol, in our DFT code (2 atoms): 10 s on 8 vCPUs (AMD EPYC)."]}